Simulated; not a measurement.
{"formula": "Li2ReO3", "space_group": "R-3c", "property": "relaxed structure and formation energy", "method": {"name": "r²SCAN", "program": "our DFT code", "known_error": "On oxides and halides in our tests, it missed measured formation enthalpies by 0.07 eV per atom and volumes by 1% on average. Its competing phases and elements may have used any of our builds. Put on one zero, their energies agreed within 0.13 meV per atom in nine of ten, but about one magnetic run in fifty ended in another state."}, "notes": ["The values with spin–orbit coupling rest on a further run, with no atom moved and the spins started along c. All the others leave it out. In our tests on six compounds, our DFT code and VASP differed by 0.01 eV per atom on average in the coupling's effect on the formation energy.", "The hull is built from a list of measured and predicted phases of these elements, in the same method. Most of those were relaxed by a learned potential and then loosely by DFT, which in a few left the potential's cell as it was.", "In our tests the cohesive energies of 22 transition metals missed by 0.4 eV per atom on average, and a compound carries its elements' errors in proportion.", "The formation energy is relative to bcc Li, hcp Re and O₂ molecules.", "A real form can lie above another if it is made at high pressure or temperature. DFT can also misrank two forms, as r²SCAN puts rutile above anatase, and hcp Co above bcc.", "With spin–orbit coupling a gap in r²SCAN is usually too narrow, so it needn't be nearer the real one than the gap without.", "The magnetic orders were compared without spin–orbit coupling, which is strong on Re, and can change which is lowest.", "r²SCAN can choose the wrong magnetic order, or give one to a crystal that really has none."], "caution": "Some of these results are doubtful; see the notes after them.", "structure": {"cell": {"a": 4.959, "c": 14.816}, "sites": [["Li", "12c", 0, 0, 0.1756], ["Re", "6b", 0, 0, 0], ["O", "18e", 0.3515, 0, 0.25]], "relaxed_in": "r²SCAN", "before_relaxation": {"source": "a measured one from the Crystallography Open Database", "space_group": "R3c", "cell": {"a": 4.971, "c": 14.788}, "sites": [["Li", "6a", 0, 0, 0], ["Li", "6a", 0, 0, 0.143], ["Re", "6a", 0, 0, 0.312], ["O", "18b", 0.0247, 0.3413, 0.3902]]}}, "values": {"formation_energy_eV_per_atom": -1.847, "energy_above_hull_meV_per_atom": 123, "cohesive_energy_eV_per_atom": 5.05, "band_gap_eV": 1.34, "gap_is_direct": false, "least_direct_gap_eV": 1.55, "density_g_per_cm3": 7.83, "volume_Å3_per_atom": 8.77, "magnetic_order": "antiferromagnetic", "kind_of_order_is_decided_in_this_method": true, "net_moment_μB_per_formula_unit": 0.0, "formation_energy_with_spin_orbit_eV_per_atom": -1.836, "band_gap_with_spin_orbit_eV": 0.95, "dimensions_of_bonding": 3, "is_polar": false, "nearest_neighbours_Å": {"Re–O": 2.03, "Li–O": 2.06}, "neighbours": {"Li": "6 O (3 at 2.06 and 3 at 2.11 Å) [LiO₆ octahedron, angles 83 to 94°]", "Re": "6 O at 2.03 Å [ReO₆ octahedron, angles 87 to 93°]", "O": "2 Re at 2.03 Å and 4 Li (2 at 2.06 and 2 at 2.11 Å)"}, "shortest_distances_of_other_pairs_Å": {"Li–Li": 2.21, "Li–Re": 2.6, "Re–Re": 3.78}, "lowest_mixture_of_other_formulas": [{"formula": "Li5ReO6", "space_group": "C2/m", "share_of_atoms": 0.636, "formation_energy_eV_per_atom": -2.145, "structure_is_from": "the Materials Project"}, {"formula": "Li3Re3O8", "space_group": "R3m", "share_of_atoms": 0.318, "formation_energy_eV_per_atom": -1.903, "structure_is_from": "our own calculations"}, {"formula": "Re", "share_of_atoms": 0.045}], "energy_above_that_mixture_meV_per_atom": 123}, "measured": ["Measured at an unlisted temperature, in space group R3c: a = 4.971 Å and c = 14.788 Å (Cava et al., Solid State Ionics 5, 323, 1981; COD 1529747). The relaxed volume is 0.3% smaller. The relaxed crystal is more symmetric than the measured one: its cell's shape differs by strains of up to 0.3%, and its atoms are displaced by up to 0.17 Å.", "Measured on Li2ReO3 (R3c): volume 8.79 Å³/atom (diffraction)."], "notes_on_the_results": {"notes": ["DFT reaches this structure both by itself and after a learned potential has taken the relaxation's first steps. No distortion of lower symmetry was looked for, except any that an order of spins or orbitals brings, so the crystal may be unstable against one.", "The crystal's relaxation began in space group R3c with 12 atoms in the primitive cell, and ended within 0.03 Å of the higher symmetry of space group R-3c.", "Through its 6 O, Li shares faces with 1 Li and 1 Re, edges with 3 Li and 3 Re, and corners with 9 Li (Li–O–Li 130 to 139°) and 3 Re. Through its 6 O, Re shares faces with 2 Li, edges with 6 Li, and corners with 6 Li and 6 Re (Re–O–Re 137°).", "Another structure of this formula, one built by analogy with a form of Li₂MnO₃, in space group C2/m, lies 96 meV per atom below the crystal. That structure has a formation energy of −1.943 eV per atom and 9.0 Å³ per atom, and is listed with 12 atoms in its primitive cell. On its own mesh of k-points, that structure's gap is 1.5 eV in r²SCAN (a full calculation may find another magnetic order, and a gap that differs by about 1 eV).", "The relaxed crystal is itself among the listed phases, one from the Materials Project, and the Materials Project or the COD lists a sample in its space group.", "The band gap is indirect, from the zone-boundary point k = (0, 0, 1.5) to a point near k = (0, 0.29, 0.46). The least direct gap lies at the zone-boundary point k = (0.5, 0, 0.5). Here k is in the reciprocal axes of the conventional cell.", "Without a U, the gap in r²SCAN of a compound with moments on an open d shell can be several times too narrow."]}, "run_times": {"relaxation_and_ground_state": ["Our DFT code, r²SCAN single point, 6 runs (12 atoms): from 7 s (108 k-points, spin-polarised) to 15 s (320 k-points, spin-polarised, light settings) on 4 vCPUs (AMD EPYC), summing to 63 s.", "Our DFT code, r²SCAN single point, 5 runs (spin-polarised): from 7 s (12 atoms, 432 k-points) to 22 s (24 atoms, 200 k-points, light settings) on 16 vCPUs (AMD EPYC), summing to 63 s.", "Our DFT code, r²SCAN relaxation, 5 runs (spin-polarised): from 9 s (12 atoms, 196 k-points, 5 steps) to 21 s (24 atoms, 50 k-points, 9 steps) on 16 vCPUs (AMD EPYC), summing to 71 s.", "Our DFT code, r²SCAN single point with band energies, 3 runs (12 atoms, 432 k-points, spin-polarised): from 7 s (bands at 19 k-points) to 12 s (bands at 140 k-points) on 16 vCPUs (AMD EPYC), summing to 29 s.", "Our DFT code, r²SCAN single point with band energies (12 atoms, 4×4×4 k-mesh, bands at 13 k-points, spin-polarised): 8 s on 4 vCPUs (AMD EPYC).", "Our DFT code, r²SCAN+SOC single point with band energies, 2 runs (12 atoms, 4×4×4 k-mesh): 6 s (with a search for the band edges over many further k-points) and 7 s (bands at 13 k-points) on 16 vCPUs (AMD EPYC).", "Together these used 52 vCPU-minutes."]}}